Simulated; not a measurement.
{"formula": "Ca4RuO6", "space_group": "R-3c", "property": "lattice thermal conductivity", "of": {"temperature_K": 300}, "method": {"name": "the phonons' Boltzmann equation with three-phonon, four-phonon and isotope scattering but none by spins, and wave-like tunnelling between branches, on forces from r²SCAN", "program": "The DFT code, phono3py 4.13 and FourPhonon 1.3, with our own scripts for the force constants", "known_error": "In our test of r²SCAN near 300 K on 44 crystals that are bonded in three dimensions, it lay typically 13% above single crystals' measured values and 50% above polycrystals', and one in ten was off by a factor of 2. None of those was a metal or a magnet, or held hydrogen."}, "notes": ["The crystal is taken as perfectly ordered, and any mixing of its elements on one kind of site, as in a solid solution, would usually lower the conductivity, and greatly if their masses differ widely.", "The conductivity is a mean over directions, for the perfect lattice as it is at 0 K, whether or not that survives to this temperature.", "The force constants were fitted to the forces in 64 randomly displaced supercells, with Born charges found by perturbation theory with PBEsol+U, on the crystal as relaxed in that.", "The forces are those of the antiferromagnetic state that was calculated, at 0 K. Heat that the spins carry is left out, and so is their scattering of phonons. That scattering would lower the lattice's part, above all where the spins are disordered. In our test at 300 K, MnF₂, MnO and MnTe, and NiO and Fe₂O₃ with a U, came out at 0.7 to 1.4 times their measured conductivities, but Cr₂O₃ at 3.4 times.", "The strongest bonds set the cubic forces' share, which says little of a loosely held atom.", "The carriers' medians are weighted by the heat that each mode carries, and that of the free path needn't be the product of the other two. These medians follow whichever modes still carry the heat, so more scattering can raise them.", "Branches are counted from the lowest at each wavevector.", "The phonons' mesh has 375 wavevectors, and a listed mode's share of the heat is that of all its equivalent wavevectors together. The modes nearest Γ also stand for the longer waves that the mesh misses, so their shares, and those of the lowest frequencies, depend on the mesh.", "Tunnelling between branches is in the conductivity, and is left out of the shares of the heat and of the medians. Tunnelling isn't calculated again for any figure in grains, with one isotope or without four-phonon scattering.", "The grains' walls are taken to scatter every phonon.", "The heat capacity and the diffusivity too are the vibrations' alone.", "Wavevectors q are in the reciprocal axes of the conventional cell.", "The remaining notes are on the crystal's structure and ground state.", "r²SCAN can choose the wrong magnetic order, or give one to a crystal that really has none."], "caution": "The crystal's structure or ground state is in some doubt; see the notes after the results.", "values": {"conductivity_W_per_m_K": 5.1, "conductivity_by_axis_W_per_m_K": {"a": 4.1, "b": 4.1, "c": 7.0}, "isotopically_pure_conductivity_W_per_m_K": 5.1, "conductivity_in_100_nm_grains_W_per_m_K": 3.9, "lattice_thermal_diffusivity_mm2_per_s": 1.9, "isochoric_heat_capacity_MJ_per_m3_K": 2.65, "heat_carriers": {"median_free_path_nm": 22, "median_speed_km_per_s": 3.5, "median_lifetime_ps": 4.8, "percent_of_heat_capacity_that_carries_half_the_heat": 0.96}, "frequency_below_which_heat_is_carried_cm-1": {"50%": 80, "90%": 244}, "percent_of_heat_by_frequency_cm-1": {"0 to 50": 23, "50 to 100": 41, "100 to 150": 17, "150 to 200": 6, "200 to 250": 3, "250 to 300": 3, "300 to 350": 2, "over 350": 4}, "percent_of_heat_by_branch": {"1": 20, "2": 24, "3": 26, "4": 5, "5": 3, "6": 1, "7 to 66": 21}, "modes_that_carry_the_most_heat": [{"branch": 3, "at": "q = (1/5, 0, 0)", "equivalent_wavevectors": 6, "frequency_cm-1": 52, "speed_km_per_s": 6.2, "lifetime_ps": 14, "percent_of_heat": 5.7}, {"branch": 3, "at": "q = (0, 0, 1/5)", "equivalent_wavevectors": 2, "frequency_cm-1": 48, "speed_km_per_s": 7.8, "lifetime_ps": 24, "percent_of_heat": 3.8}, {"branch": 1, "at": "q = (1/5, 0, 0)", "equivalent_wavevectors": 6, "frequency_cm-1": 27, "speed_km_per_s": 3.3, "lifetime_ps": 28, "percent_of_heat": 3.3}, {"branch": 2, "at": "q = (1/5, 0, 0)", "equivalent_wavevectors": 6, "frequency_cm-1": 33, "speed_km_per_s": 4.0, "lifetime_ps": 19, "percent_of_heat": 3.2}, {"branch": 3, "at": "q = (0, 1/5, 1/5)", "equivalent_wavevectors": 6, "frequency_cm-1": 68, "speed_km_per_s": 6.7, "lifetime_ps": 7.9, "percent_of_heat": 3.0}, {"branch": 3, "at": "q = (1/5, 0, 1/5)", "equivalent_wavevectors": 6, "frequency_cm-1": 72, "speed_km_per_s": 6.8, "lifetime_ps": 7.6, "percent_of_heat": 3.0}, {"branch": 2, "at": "q = (1/5, 0, 1/5)", "equivalent_wavevectors": 6, "frequency_cm-1": 40, "speed_km_per_s": 3.9, "lifetime_ps": 20, "percent_of_heat": 2.5}, {"branch": 2, "at": "q = (0, 1/5, 1/5)", "equivalent_wavevectors": 6, "frequency_cm-1": 42, "speed_km_per_s": 4.0, "lifetime_ps": 19, "percent_of_heat": 2.5}], "heat_capacity_weighted_anharmonic_linewidth_percent_of_frequency": 2.1, "cubic_forces_at_classical_thermal_displacements_percent_of_harmonic": 15, "four_phonon_percent_of_heat_carrying_phonons_scattering": 7, "tunnelling_percent_of_conductivity": 12}, "structure": {"cell": {"a": 9.36, "c": 11.047}, "sites": [["Ca", "6a", 0, 0, 0.25], ["Ca", "18e", 0.359, 0, 0.25], ["Ru", "6b", 0, 0, 0], ["O", "36f", 0.0331, 0.1914, 0.397]], "relaxed_in": "r²SCAN", "starting_structure": "a calculated one from the Alexandria database"}, "ground_state": {"method": "r²SCAN", "program": "dft", "energy_above_hull_meV_per_atom": 15, "magnetic_order": "antiferromagnetic"}, "notes_on_the_results": {"notes": ["The conductivity would be 7% higher without four-phonon scattering, and unchanged in the relaxation-time approximation.", "Our own correction for the longest sound waves, which phono3py's mesh samples poorly, gives 12% of the conductivity.", "A separate calculation of its harmonic spectrum, by frozen waves, found no imaginary mode at its own wavevectors.", "The remaining notes are on the crystal's structure and ground state.", "Without a U, the gap in r²SCAN of a compound with moments on an open d shell can be several times too narrow.", "The ground state leaves out spin–orbit coupling, which is strong on Ru, and can change or remove the moments, and with them the order and any gap."]}, "run_times": {"this_property": ["Drawing of randomly displaced supercells: 2 s on 4 vCPUs (Intel Xeon).", "r²SCAN single point, 68 runs (spin-polarised): from 21 s (88 atoms, 4 k-points) to 2.6 min (110 atoms, 12 k-points) on 16 vCPUs, summing to 59 min.", "PBEsol+U single point, 4 runs (22 atoms, spin-polarised): from 5 s (3×3×3 k-mesh, light settings) to 6 s (32 k-points) on 4 vCPUs (AMD EPYC), summing to 22 s.", "PBEsol+U single point (22 atoms, 128 k-points, spin-polarised): 10 s on 16 vCPUs (AMD EPYC).", "PBEsol+U search for the lowest filling of the orbitals, 2 runs (22 atoms, 3×3×3 k-mesh, spin-polarised, light settings): 5 to 63 s each on 4 vCPUs (AMD EPYC).", "PBEsol+U relaxation (22 atoms, 32 k-points, spin-polarised, 6 steps): 8 s on 16 vCPUs (AMD EPYC).", "PBEsol+U single point with band energies, 2 runs (22 atoms, 128 k-points, spin-polarised): 13 s (bands at 31 k-points) and 18 s (bands at 55 k-points) on 16 vCPUs (AMD EPYC).", "PBEsol+U DFPT permittivity and Born charges with their ground state (22 atoms, 108 k-points, 144-point k-mesh for the field's response in a reduced basis, spin-polarised): 4.6 min on 16 vCPUs (AMD EPYC).", "phono3py and FourPhonon, phonon Boltzmann transport with three-phonon scattering and randomly sampled four-phonon processes, after a fit of force constants to given forces (22 atoms, 375 three-phonon q-points): 5.1 min on 16 vCPUs (AMD EPYC).", "Together these used 19 vCPU-hours."]}}